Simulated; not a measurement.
{"formula": "SnTa2O6", "space_group": "C2/c", "property": "vacancy", "of": {"defect": "Ta vacancy", "charge": 0}, "method": {"name": "r²SCAN supercell, relaxed in a fixed cell", "program": "dft", "known_error": "In 25 pure metals the vacancy's energy was 0.3 eV from the measured one on average and up to 1.1 eV off, and five vacancies other than O's in compounds with a gap were 0.2 to 1.1 eV too low; no alloy or metallic compound was checked, and of magnetic compounds only two oxides, whose O vacancies were 0.3 and 0.9 eV too high."}, "notes": ["Only the neutral defect was calculated, though in a crystal with a gap a charged one may cost less.", "The values leave out spin–orbit coupling.", "The remaining notes are on the crystal's structure and ground state.", "The gap in r²SCAN is typically 20 to 30% too narrow, by our tests."], "values": {"formation_energy_with_its_atom_put_in_its_element_eV": null, "element_as": null, "change_of_net_moment_muB": null}, "structure": {"cell": {"a": 17.264, "b": 4.87, "c": 5.556, "beta": 91.38}, "sites": [["Sn", "4e", 0, 0.2289, 0.25], ["Ta", "8f", 0.1699, 0.2434, 0.6635], ["O", "8f", 0.073, 0.08, 0.5945], ["O", "8f", 0.1442, 0.4594, 0.928], ["O", "8f", 0.2188, 0.062, 0.3515]], "relaxed_in": "r²SCAN", "starting_structure": "a calculated one from the Materials Project"}, "ground_state": {"method": "r²SCAN", "program": "dft", "energy_above_hull_meV_per_atom": 0, "magnetic_order": "none"}, "notes_on_the_results": {"notes": ["Its energy isn't settled. Of the 25 atoms over 5.5 Å away, it moves 1 by more than the 0.5 Å that is allowed. The largest such move is O's 0.53 Å, so the supercell may be too small for it, or the crystal unstable. In a supercell of 72 atoms that repeats every 10.4 Å, the calculation gave 10.79 eV for the vacancy, against bcc Ta (space group Im-3m). The cell's net moment changed by 1.00 μB. A lone vacancy's energy in this crystal may be very different, so nothing here counts as a value. A learned potential (PET-OMat) gave DFT its first guess. Six further starting structures for DFT had a new bond or two between the vacancy's anions. Those gave no clearly lower form.", "The remaining notes are on the crystal's structure and ground state.", "The crystal's relaxation began in space group Cc with 18 atoms in the primitive cell, and ended within 0.03 Å of the higher symmetry of space group C2/c."]}, "run_times": {"this_property": ["The learned potential PET-OMat, relaxations of a supercell with a vacancy (71 atoms, 1 defect position): 3.9 min on 16 vCPUs (AMD EPYC).", "r²SCAN relaxation in a fixed cell, 19 runs (8 k-points): from 43 s (71 atoms, 8 steps) to 2.7 min (71 atoms, 31 steps) on 16 vCPUs (AMD EPYC), summing to 31 min.", "r²SCAN single point, 21 runs (71 atoms, spin-polarised): from 34 s (8 k-points) to 2.0 min (3×3×3 k-mesh) on 16 vCPUs (AMD EPYC), summing to 17 min.", "r²SCAN single point, 2 runs (18 atoms): 12 s (32 k-points) and 23 s (108 k-points) on 4 vCPUs (AMD EPYC).", "Together these used 14 vCPU-hours.", "Its runs, timed or not, include those on the perfect crystal, but not any shared ones behind its element's energy."]}}